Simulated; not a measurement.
{"formula": "Rb2ZrF6", "space_group": "P-3m1", "property": "phonon spectrum", "method": {"name": "harmonic phonons by finite displacements in r²SCAN", "program": "The DFT code for the forces and phonopy 4.13 for the interpolation, with our own scripts for the force constants and sums", "known_error": "In our tests of r²SCAN on insulators without moments, the highest optical frequency at Γ, without any longitudinal shift, was typically 1.3% from the measured one (91 crystals) and the entropy at 298 K 1.2% (62), with nine in ten within about 6 and 4%, but one soft polar mode was 30% too low."}, "notes": ["The force constants are from frozen waves at 6 distinct wavevectors, on a superlattice that is at least 12 Å across.", "The LO–TO splitting is from Born charges and ε∞ found by perturbation theory with r²SCAN.", "The optical frequencies at Γ are without the shift of the longitudinal modes.", "The sums over the modes are given whether or not the crystal survives to each temperature, and leave out anharmonicity and thermal expansion.", "An instability between the calculated wavevectors could be missed, as could a weak one to a uniform strain.", "The Debye temperature is that of a Debye spectrum with the same mean frequency, and can lie far from the usual one, which rests on the sound waves.", "The dispersion's lines are in the reciprocal axes of the conventional cell, and run from Γ up to the wave that doubles the primitive cell. A point with * is interpolated, which is least sure for the lowest branches, and can make a real mode imaginary. At ζ = 0 the longitudinal modes have their shift for that direction.", "The remaining notes are on the crystal's structure and ground state.", "The gap of a halide in r²SCAN is typically 25 to 35% too narrow, by our tests."], "values": {"has_imaginary_modes": false, "highest_frequency_cm-1": 582, "optical_frequencies_at_gamma_cm-1": [43, 73, 77, 77, 86, 86, 86, 90, 90, 143, 143, 150, 162, 215, 215, 229, 229, 248, 463, 463, 489, 499, 499, 577], "highest_longitudinal_frequency_at_gamma_cm-1": 582, "frequencies_at_zone_boundary_cm-1": {"M": [45, 50, 60, 64, 67, 67, 76, 88, 93, 93, 100, 102, 136, 146, 155, 165, 217, 220, 240, 240, 244, 462, 467, 484, 502, 576, 576], "L": [55, 57, 57, 65, 72, 78, 83, 87, 88, 94, 97, 99, 103, 107, 152, 202, 220, 223, 230, 252, 252, 468, 489, 491, 499, 518, 574], "A": [61, 61, 69, 69, 73, 74, 74, 75, 85, 85, 88, 97, 100, 100, 137, 220, 220, 228, 231, 240, 240, 468, 468, 488, 488, 555, 578]}, "dispersion_cm-1": {"(ζ, 0, 0)": {"ζ = 0": [0, 0, 0, 43, 73, 77, 77, 85, 85, 86, 90, 131, 143, 143, 150, 162, 215, 229, 229, 241, 248, 463, 463, 489, 499, 577, 582], "ζ = 1/4*": [28, 30, 54, 55, 71, 74, 76, 78, 83, 92, 93, 122, 140, 146, 157, 158, 216, 225, 234, 241, 246, 462, 465, 486, 501, 576, 580], "ζ = 1/2": [45, 50, 60, 64, 67, 67, 76, 88, 93, 93, 100, 102, 136, 146, 155, 165, 217, 220, 240, 240, 244, 462, 467, 484, 502, 576, 576]}, "(ζ, ζ, 0)": {"ζ = 0": [0, 0, 0, 43, 73, 77, 77, 85, 85, 86, 90, 131, 143, 143, 150, 162, 215, 229, 229, 241, 248, 463, 463, 489, 499, 577, 582], "ζ = 1/3*": [54, 58, 59, 59, 70, 70, 73, 91, 91, 93, 93, 102, 143, 143, 151, 169, 216, 216, 241, 241, 244, 465, 467, 467, 546, 546, 576], "ζ = 1/2": [45, 50, 60, 64, 67, 67, 76, 88, 93, 93, 100, 102, 136, 146, 155, 165, 217, 220, 240, 240, 244, 462, 467, 484, 502, 576, 576]}, "(0, 0, ζ)": {"ζ = 0": [0, 0, 0, 43, 73, 77, 77, 85, 85, 90, 90, 109, 143, 143, 150, 211, 215, 215, 229, 229, 248, 463, 463, 499, 499, 567, 577], "ζ = 1/4": [34, 34, 52, 60, 67, 67, 75, 81, 81, 90, 90, 107, 126, 126, 144, 215, 218, 218, 235, 235, 243, 465, 465, 494, 494, 560, 578], "ζ = 1/2": [61, 61, 69, 69, 73, 74, 74, 75, 85, 85, 88, 97, 100, 100, 137, 220, 220, 228, 231, 240, 240, 468, 468, 488, 488, 555, 578]}}, "density_of_states": {"bin_width_cm-1": 40, "percent_of_modes": [2, 24, 21, 8, 3, 12, 7, 0, 0, 0, 0, 8, 7, 2, 5]}, "mean_frequency_cm-1": 211, "mean_frequency_by_element_cm-1": {"Rb": 77, "Zr": 235, "F": 252}, "debye_temperature_of_the_mean_frequency_K": 406, "widest_gap_cm-1": 209, "branch_groups": [{"branches": 21, "range_cm-1": [0, 253], "kinetic_energy_percent": {"F": 61, "Rb": 29, "Zr": 10}}, {"branches": 6, "range_cm-1": [462, 582], "kinetic_energy_percent": {"F": 85, "Zr": 15}}], "zero_point_energy_meV_per_atom": 39.3, "vibrational_free_energy_meV_per_atom": {"50 K": 38, "100 K": 33, "200 K": 13, "298 K": -18, "600 K": -152, "1000 K": -389}, "vibrational_entropy_J_per_K_mol_atoms": {"50 K": 5.3, "100 K": 13.6, "200 K": 25.6, "298 K": 34.0, "600 K": 50.3, "1000 K": 62.8}, "isochoric_heat_capacity_J_per_K_mol_atoms": {"50 K": 8.9, "100 K": 14.8, "200 K": 19.9, "298 K": 22.1, "600 K": 24.1, "1000 K": 24.6}, "isochoric_specific_heat_at_298_K_J_per_g_K": 0.529, "mean_on_site_force_constant_N_per_m": {"Rb": 33, "Zr": 486, "F": 105}, "rms_displacement_along_one_axis_at_298_K_Å": {"Rb": 0.142, "Zr": 0.111, "F": 0.171}, "rms_displacement_along_one_axis_at_0_K_Å": {"Rb": 0.053, "Zr": 0.041, "F": 0.078}, "rms_displacement_by_axis_at_298_K_Å": {"Rb": {"c": 0.147, "perpendicular to c": 0.14}, "Zr": {"c": 0.118, "perpendicular to c": 0.107}, "F": {"c": 0.17, "perpendicular to c": 0.171}}}, "structure": {"cell": {"a": 6.124, "c": 4.766}, "sites": [["Rb", "2d", "1/3", "2/3", 0.3019], ["Zr", "1a", 0, 0, 0], ["F", "6i", 0.1592, 0.8408, 0.7691]], "relaxed_in": "r²SCAN", "starting_structure": "a measured one from the Crystallography Open Database"}, "ground_state": {"method": "r²SCAN", "program": "dft", "energy_above_hull_meV_per_atom": 0, "magnetic_order": "none"}, "notes_on_the_results": {"notes": ["The zone's boundary is listed only where a wave doubles the cell. The softest mode there has 34% of its kinetic energy on Rb, 34% on F and 32% on Zr, and moves the atoms mostly perpendicular to c."]}, "run_times": {"this_property": ["r²SCAN single point, 9 runs (9 atoms, 128 k-points): 7 to 17 s each on 4 vCPUs (AMD EPYC), summing to 2.2 min.", "r²SCAN single point, 34 runs: from 9 s (18 atoms, 4×4×4 k-mesh) to 23 s (36 atoms, 32 k-points) on 16 vCPUs (AMD EPYC), summing to 7.6 min.", "r²SCAN DFPT permittivity and Born charges with their ground state (9 atoms, 80 k-points, further k-points of its own for the field's response): 13 s on 4 vCPUs (AMD EPYC).", "phonopy, phonon spectrum and thermal properties from given force constants (9 atoms): 2 s on 4 vCPUs (Intel Xeon).", "phonopy, phonon density of states from given force constants (9 atoms): 2 s on 4 vCPUs (Intel Xeon).", "phonopy, phonon dispersion from given force constants (9 atoms): 1 s on 4 vCPUs (Intel Xeon).", "Together these used 2.2 vCPU-hours."]}}